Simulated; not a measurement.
{"formula": "BaYFe2O5", "space_group": "P4/mmm", "property": "surface energy and band edges", "of": {"face": "(1 1 2)", "termination": "Fe, with 2 O at 0.94 Å beneath it as cut"}, "method": {"name": "r²SCAN+U (U = 2.5 eV on Fe) on a slab, with HSE06 for the band edges that are marked so", "program": "dft", "known_error": "Magnets with a gap are untested, and on ten faces of other crystals ionisation energies were on average 0.8 eV too low in r²SCAN and 0.4 eV off in HSE06, and up to 1.7 and 1.1 too low. No slab in those tests had a U."}, "notes": ["The slab was started in the crystal's magnetic order, and no other was tried at the face.", "The band edges are the crystal's own, and leave out the face's states in the gap.", "The moments are sizes, for each element's outermost atoms, however deep those lie. Each is within a sphere whose radius is about 0.4 of its atom's shortest bond, so a change in that bond at the face changes the value by that alone.", "The cut isn't flat, but goes round some atoms.", "The cut breaks 11.6 Ba–O (2.78 to 3.05 Å), 7.7 Fe–O (1.99 Å) and 7.7 Y–O (2.42 Å) bonds per nm², for the two new faces together.", "With a U, the d or f electrons at a face may have several states, and no other was sought.", "The slab is bare and stoichiometric. A learned potential (PET-OMat) chose its cut and starting positions, from which r²SCAN+U relaxed it, with its middle held. A reconstruction may have been missed.", "The remaining notes are on the crystal's structure and ground state.", "A measured crystal that otherwise matches it is reported with a distortion to a lower symmetry, which the calculated one lacks.", "In our tests on oxides, the gap in r²SCAN with a U missed measured ones by 0.5 eV on average, and was about as often too wide as too narrow.", "r²SCAN+U can choose the wrong magnetic order, or give one to a crystal that really has none."], "caution": "Some of these results are doubtful; see the notes after them.", "structure": {"cell": {"a": 3.931, "c": 7.463}, "sites": [["Ba", "1a", 0, 0, 0], ["Y", "1b", 0, 0, 0.5], ["Fe", "2h", 0.5, 0.5, 0.2726], ["O", "1c", 0.5, 0.5, 0], ["O", "4i", 0, 0.5, 0.312]], "relaxed_in": "r²SCAN+U (U = 2.5 eV on Fe)", "starting_structure": "a calculated one from the Materials Project", "slab": {"atoms": 144, "thickness_A": 17.8, "surface_cell": {"a": 5.56, "b": 18.61, "gamma": 90.0}}}, "values": {"surface_energy_J_per_m2": null, "ionisation_energy_eV": 3.21, "electron_affinity_eV": 2.21, "ionisation_energy_hse06_eV": 3.29, "electron_affinity_hse06_eV": 1.66, "gap_at_face_eV": 0.84, "empty_surface_states_below_conduction_bottom_eV": 0.16, "tensile_surface_stress_averaged_over_directions_N_per_m": -0.6, "outer_atoms_move_out_from_slab_middle_A": {"Fe": -0.48}, "moment_within_spheres_of_topmost_atoms_μB": {"Fe": 3.12}, "their_moment_within_spheres_in_the_crystal_μB": {"Fe": 3.67}}, "ground_state": {"method": "r²SCAN+U", "program": "dft", "energy_above_hull_meV_per_atom": 36, "magnetic_order": "antiferromagnetic"}, "notes_on_the_results": {"notes": ["Those differ slightly, which adds to the error of any difference between the runs, and can by itself fail a check.", "Relaxed in a learned potential, the crystal would itself distort in this face's cell. That may have lowered the surface energy by up to 0.10 J/m², so it isn't given as a value. The slab's free planes may have distorted too, so its other values are less sure.", "The remaining notes are on the crystal's structure and ground state.", "Another structure of this formula, one from the Materials Project in space group Pmma, lies 17 meV per atom below the crystal.", "The lowest calculated mixture of competing phases rests on the fitted energy of Fe, with which that metal's compounds are usually off by 0.1 eV for each of its atoms, and seldom by over 0.3. Alloys and other metal-rich compounds of Fe are left out in r²SCAN+U, and one of them might lower the mixture."]}, "run_times": {"this_property": ["The learned potential PET-OMat, first guess at the structure, which DFT may not use (18 atoms): 9 s on 4 vCPUs (AMD EPYC).", "The learned potential PET-OMat, screening and relaxations of candidate slabs, 6 runs: from 61 s (at most 96 atoms, 1 face) to 5.7 min (at most 96 atoms, 9 faces) on 16 vCPUs (AMD EPYC), summing to 14 min.", "r²SCAN+U relaxation in a fixed cell, 6 runs (spin-polarised, cell with vacuum): from 2.4 min (72 atoms, 9 k-points, 7 steps) to 14 min (144 atoms, 6 k-points, 8 steps) on 16 vCPUs (AMD EPYC), summing to 45 min.", "r²SCAN+U single point, 19 runs (spin-polarised): from 26 s (18 atoms, 192 k-points) to 41 min (108 atoms, 49 k-points, cell with vacuum) on 16 vCPUs, summing to 2.1 h.", "r²SCAN+U single point, 3 runs (18 atoms, spin-polarised): from 28 s (72 k-points) to 36 s (81 k-points) on 4 vCPUs (AMD EPYC), summing to 96 s.", "r²SCAN+U single point (144 atoms, 28 k-points, spin-polarised, cell with vacuum): 17 min on 32 vCPUs (AMD EPYC).", "r²SCAN+U single point with band energies, 3 runs (spin-polarised, cell with vacuum): from 5.7 min (108 atoms, 16 k-points, bands at 15 k-points) to 19 min (144 atoms, 12 k-points, bands at 14 k-points) on 16 vCPUs (AMD EPYC), summing to 35 min.", "r²SCAN+U single point with band energies (18 atoms, 32 k-points, bands at 1 k-point, spin-polarised): 19 s on 4 vCPUs (AMD EPYC).", "HSE06 single point with band energies (18 atoms, 32 k-points, bands at 4 k-points, spin-polarised): 42 s on 16 vCPUs (AMD EPYC).", "HSE06 single point, 3 runs (spin-polarised, cell with vacuum): from 12 min (90 atoms, 3 k-points) to 28 min (90 atoms, 6 k-points) on 16 vCPUs (AMD EPYC), summing to 63 min.", "r²SCAN+U single point (90 atoms, 9 k-points, spin-polarised, cell with vacuum): 20 min on 16 vCPUs (AMD EPYC).", "Together these used 90 vCPU-hours.", "These runs were for 5 cuts of its faces together."]}}